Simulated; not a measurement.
{"material": "amorphous SiO₂/largely crystalline HfO₂ with an oxide layer of 75% Mg and 25% Ge", "family": "dipole layers between amorphous silica and largely crystalline hafnia", "design": {"dopant": "Ge", "codopant": "Mg", "share": 75}, "added_cations_1e14_per_cm2": {"Ge": 1.81, "Mg": 5.44}, "method": "Learned potentials made this structure. NEP89 quenched the two films, and PET-MAD relaxed them, and then, with every mass set to 25 u, melted the middle of the stack at 5000 K, held it at 3200 K for 4.5 ps, cooled it to 1400 K in 9 ps and then to 100 K, and relaxed it. r²SCAN at 500 eV (PAW, Γ point, dipole correction) then relaxed it for up to 12 steps, towards 0.12 eV/Å. Atoms tagged 0 stayed where the potentials put them, and those tagged 2 moved as one body. The undoped stacks' and crystalline oxides' values were calculated beforehand in the DFT code, with the same PAW files. A threshold shift is the vacuum step of a blank, which is the same stack with a layer of HfO₂, less this stack's.", "check_against_measurements": "This method missed its check: for six elements, differences between mean shifts were 0.32 V off, where 0.25 was allowed and predicting no change gives 0.44. That supports a large change's direction, and not its size. The other quantities are unchecked. No measured shift was compared for Ge.", "limits": "There is no silicon channel, gate metal or fixed charge, and the layer was put at the interface by hand. The potentials have no explicit long-range electrostatics. PET-MAD's energies favour large dipoles more than r²SCAN's do, so it probably exaggerates differences between layers. The slab's free faces can set its gap. The melt's height is fixed by an assumed volume for each oxide, which the added thickness mostly repeats.", "note": "This is one small glass. Its step scatters from glass to glass by 0.6 to 1.2 V, depending on the layer, so only the mean of many is a prediction. A state's shares are as the DFT code divides it among the atoms, and another division would give other shares.", "zero_of_the_shifts": "The blank only adds HfO₂ to HfO₂, which should shift nothing, yet its vacuum step lies 0.26 ± 0.05 V from that of the stack with no layer, for an unknown cause. So the zero of these shifts is unsure by about that much, and those from the blank were mostly more negative than the measured ones.", "threshold_shift_of_all_cells_V": {"mean": -0.305, "standard_error": 0.086, "cells": 127, "mean_from_the_stack_with_no_layer": -0.042}, "r2SCAN": {"vacuum_step_hafnia_less_silica_eV": -1.714, "slab_gap_eV": 3.982, "highest_filled_state_shares": {"Si": 0.04, "O": 0.94, "Hf": 0.0, "Mg": 0.02, "Ge": 0.0}, "lowest_empty_state_shares": {"Si": 0.0, "O": 0.41, "Hf": 0.58, "Mg": 0.0, "Ge": 0.0}, "threshold_shift_V": 0.088, "largest_force_left_eV_per_angstrom": 0.089, "dopants": {"Ge": {"effective_coordination_number": 3.98, "oxygen_bond_angstrom": 1.747, "share_of_its_oxygens_on_Si": 0.12, "share_of_its_oxygens_on_Hf": 0.75}, "Mg": {"effective_coordination_number": 4.34, "oxygen_bond_angstrom": 2.025, "share_of_its_oxygens_on_Si": 0.52, "share_of_its_oxygens_on_Hf": 0.78}}, "Si_O_Si_bridges": 39, "oxygens_on_one_Si": 18, "O_O_bonds": 0}, "structure_from_the_learned_potentials": {"cell_angstrom": [10.5, 10.5, 28.0], "elements": "Si Si O O Si O O Si O Si Si Si O O O O Si Si O O O O Si O O O O O Si O Si O O O O O Si O Si O Si O O O O O O O O O Si O Si Si Si Si O Si O O O O O Si Si O O O O O O Si O O O O O O Hf O O O O O Hf O O Hf O Hf O O Hf O O O Hf Hf O Hf Hf O O Hf O O O O Hf Hf O Hf Hf Hf O O O O Hf O O O O O O O Hf O Hf Hf O O Hf O O O O Hf Hf Hf O Hf O O O O O Mg Mg O O Ge O O Ge O O O Mg Mg Mg Mg", "tags": "100111101110010111010010101001011010100111000111111010001110000100111010112212212112222221111121121222211212222121211112221111112122212121211122111111111111111111", "positions_angstrom": [[4.832, 3.595, 13.975], [10.06, 7.42, 6.127], [2.42, 7.739, 7.266], [3.505, 7.894, 9.523], [10.086, 3.807, 13.59], [8.353, 2.095, 9.218], [8.535, 6.959, 14.066], [6.4, 3.985, 6.674], [4.286, 9.987, 10.691], [1.828, 0.589, 16.307], [7.214, 10.455, 12.301], [7.18, 6.887, 5.821], [9.618, 8.591, 7.179], [3.348, 1.086, 12.576], [2.889, 2.609, 8.19], [0.663, 9.691, 10.073], [0.087, 4.332, 10.546], [7.916, 3.681, 9.329], [6.654, 5.325, 5.731], [0.863, 5.64, 10.958], [2.307, 5.9, 5.47], [6.117, 7.909, 5.09], [5.182, 3.64, 10.855], [0.992, 3.598, 6.664], [4.213, 4.402, 9.806], [8.722, 7.001, 5.261], [10.373, 8.083, 12.392], [6.251, 1.048, 8.238], [8.091, 9.01, 7.544], [5.064, 4.115, 12.423], [3.432, 8.661, 8.116], [2.293, 1.105, 10.266], [0.098, 2.378, 14.259], [0.709, 1.144, 8.111], [6.707, 3.817, 10.408], [4.889, 4.062, 7.243], [8.939, 8.27, 13.237], [2.571, 5.163, 7.944], [4.986, 8.916, 5.715], [2.244, 8.65, 11.809], [1.576, 0.198, 9.114], [9.015, 9.24, 14.555], [0.806, 8.001, 5.223], [0.138, 6.085, 6.888], [6.625, 2.439, 6.093], [8.022, 9.03, 12.157], [7.002, 0.602, 10.851], [0.609, 4.958, 14.182], [10.418, 3.486, 11.998], [9.085, 4.587, 9.943], [3.66, 8.526, 10.977], [2.778, 10.134, 8.109], [0.76, 9.364, 11.702], [1.266, 2.675, 7.999], [3.678, 4.028, 8.31], [6.469, 0.862, 6.613], [4.782, 2.087, 10.671], [3.715, 0.964, 11.024], [5.804, 10.083, 12.936], [7.447, 4.266, 7.873], [7.717, 10.283, 6.557], [4.834, 8.659, 7.322], [3.55, 8.438, 5.029], [7.439, 0.737, 9.325], [1.484, 5.181, 6.718], [7.299, 7.582, 7.307], [0.735, 3.408, 9.363], [8.04, 9.745, 8.989], [8.047, 1.027, 13.21], [5.354, 0.035, 5.688], [0.451, 0.078, 12.706], [2.321, 7.546, 5.651], [0.313, 0.063, 16.122], [8.12, 1.453, 15.82], [3.682, 4.34, 22.92], [6.127, 7.834, 22.968], [7.708, 0.764, 19.255], [6.447, 6.082, 21.156], [7.564, 0.834, 21.436], [2.54, 9.836, 17.156], [3.726, 6.079, 20.959], [3.508, 4.518, 16.963], [2.607, 7.87, 19.18], [8.981, 9.582, 20.959], [7.565, 4.333, 21.442], [8.935, 7.834, 22.916], [3.681, 0.835, 22.911], [2.316, 7.831, 21.437], [6.122, 0.83, 22.961], [2.362, 5.263, 15.425], [6.87, 7.359, 16.525], [8.923, 6.016, 17.078], [9.29, 9.92, 18.9], [5.377, 2.07, 14.09], [8.929, 0.836, 22.912], [3.822, 8.799, 14.438], [1.489, 7.966, 17.232], [10.229, 6.082, 22.545], [1.172, 6.016, 17.938], [2.316, 4.333, 21.442], [4.98, 9.58, 22.539], [6.446, 2.584, 21.153], [1.201, 9.583, 21.158], [4.457, 0.223, 14.213], [5.528, 6.779, 14.422], [6.126, 4.329, 22.971], [10.245, 3.776, 18.477], [8.974, 2.587, 20.959], [4.978, 6.081, 22.547], [2.312, 0.834, 21.44], [3.725, 2.59, 20.961], [9.707, 5.764, 18.779], [7.567, 7.832, 21.441], [1.378, 2.498, 18.809], [1.197, 6.082, 21.15], [10.184, 1.196, 18.778], [0.371, 7.572, 15.703], [8.194, 9.642, 17.247], [8.512, 2.706, 18.813], [8.933, 4.34, 22.917], [3.729, 9.58, 20.955], [1.196, 2.583, 21.15], [2.355, 0.798, 19.398], [3.301, 3.822, 14.388], [2.389, 4.202, 19.371], [6.84, 2.713, 17.616], [9.508, 0.692, 14.679], [7.664, 7.678, 19.29], [10.228, 9.581, 22.546], [3.252, 5.841, 18.545], [0.877, 7.83, 22.967], [0.872, 0.834, 22.969], [4.978, 2.582, 22.546], [1.892, 2.036, 17.009], [0.876, 4.33, 22.967], [7.979, 4.512, 19.363], [3.685, 7.833, 22.91], [3.777, 9.839, 18.871], [10.227, 2.583, 22.544], [8.927, 7.859, 16.238], [5.057, 0.679, 18.408], [6.677, 0.658, 17.256], [6.452, 9.581, 21.148], [8.975, 6.084, 20.959], [4.565, 7.534, 11.85], [5.562, 10.273, 15.857], [10.163, 8.188, 18.249], [7.172, 5.654, 14.429], [5.088, 8.202, 15.967], [3.133, 6.952, 16.546], [5.956, 4.203, 15.04], [4.192, 7.346, 13.538], [2.728, 6.402, 13.76], [5.393, 5.739, 18.337], [6.365, 7.214, 18.227], [5.1, 8.442, 18.102], [8.523, 4.066, 13.933], [2.562, 0.784, 14.9], [7.293, 2.579, 14.399], [5.517, 4.146, 17.065], [1.074, 6.389, 12.672], [1.627, 1.553, 13.282]]}, "structure_after_r2SCAN": {"cell_angstrom": [10.5, 10.5, 28.0], "elements": "Si Si O O Si O O Si O Si Si Si O O O O Si Si O O O O Si O O O O O Si O Si O O O O O Si O Si O Si O O O O O O O O O Si O Si Si Si Si O Si O O O O O Si Si O O O O O O Si O O O O O O Hf O O O O O Hf O O Hf O Hf O O Hf O O O Hf Hf O Hf Hf O O Hf O O O O Hf Hf O Hf Hf Hf O O O O Hf O O O O O O O Hf O Hf Hf O O Hf O O O O Hf Hf Hf O Hf O O O O O Mg Mg O O Ge O O Ge O O O Mg Mg Mg Mg", "tags": "100111101110010111010010101001011010100111000111111010001110000100111010112212212112222221111121121222211212222121211112221111112122212121211122111111111111111111", "positions_angstrom": [[4.95, 3.377, 13.912], [10.06, 7.42, 6.127], [2.42, 7.739, 7.266], [3.506, 7.838, 9.482], [10.214, 3.656, 13.556], [8.402, 2.096, 9.138], [8.708, 6.779, 13.844], [6.4, 3.985, 6.674], [4.419, 9.915, 10.56], [2.028, 0.33, 16.148], [7.366, 10.349, 12.219], [7.18, 6.887, 5.821], [9.618, 8.591, 7.179], [3.577, 1.001, 12.486], [2.889, 2.609, 8.19], [0.722, 9.643, 10.046], [0.108, 4.307, 10.544], [7.956, 3.674, 9.302], [6.654, 5.325, 5.731], [0.9, 5.593, 10.978], [2.307, 5.9, 5.47], [6.117, 7.909, 5.09], [5.224, 3.563, 10.782], [0.992, 3.598, 6.664], [4.222, 4.384, 9.808], [8.722, 7.001, 5.261], [10.542, 7.994, 12.286], [6.251, 1.048, 8.238], [8.091, 9.01, 7.544], [5.129, 3.92, 12.372], [3.432, 8.661, 8.116], [2.352, 1.043, 10.276], [0.281, 2.23, 14.178], [0.709, 1.144, 8.111], [6.747, 3.785, 10.369], [4.889, 4.062, 7.243], [9.08, 8.131, 13.062], [2.571, 5.163, 7.944], [4.986, 8.916, 5.715], [2.411, 8.665, 11.784], [1.588, 0.196, 9.104], [9.176, 9.06, 14.407], [0.806, 8.001, 5.223], [0.138, 6.085, 6.888], [6.625, 2.439, 6.093], [8.195, 8.944, 11.998], [7.126, 0.647, 10.85], [0.745, 4.793, 14.138], [10.449, 3.402, 11.947], [9.112, 4.582, 9.936], [3.783, 8.464, 10.912], [2.778, 10.134, 8.109], [0.904, 9.296, 11.654], [1.266, 2.675, 7.999], [3.678, 4.028, 8.31], [6.469, 0.862, 6.613], [4.848, 2.026, 10.478], [3.837, 0.884, 10.915], [5.961, 9.893, 12.805], [7.447, 4.266, 7.873], [7.717, 10.283, 6.557], [4.834, 8.659, 7.322], [3.55, 8.438, 5.029], [7.475, 0.753, 9.295], [1.484, 5.181, 6.718], [7.299, 7.582, 7.307], [0.75, 3.397, 9.358], [8.047, 9.746, 8.984], [8.192, 0.853, 13.211], [5.354, 0.035, 5.688], [0.597, 0.0, 12.68], [2.321, 7.546, 5.651], [0.512, -0.227, 16.034], [8.447, 1.271, 15.808], [3.96, 4.095, 22.681], [6.406, 7.589, 22.729], [7.998, 0.519, 19.023], [6.725, 5.837, 20.917], [7.842, 0.589, 21.197], [2.804, 9.596, 16.949], [4.004, 5.834, 20.721], [3.735, 4.28, 16.809], [2.825, 7.613, 18.957], [9.259, 9.337, 20.72], [7.843, 4.088, 21.203], [9.213, 7.59, 22.678], [3.959, 0.59, 22.672], [2.594, 7.586, 21.198], [6.401, 0.585, 22.722], [2.515, 5.038, 15.351], [7.118, 7.077, 16.306], [9.207, 5.767, 16.82], [9.582, 9.674, 18.659], [5.556, 1.872, 14.094], [9.207, 0.591, 22.673], [3.994, 8.594, 14.301], [1.739, 7.746, 16.97], [10.507, 5.837, 22.306], [1.446, 5.732, 17.55], [2.594, 4.088, 21.203], [5.259, 9.335, 22.3], [6.724, 2.339, 20.914], [1.479, 9.338, 20.919], [4.635, 0.014, 14.094], [5.739, 6.622, 14.214], [6.404, 4.084, 22.732], [10.51, 3.528, 18.2], [9.253, 2.342, 20.72], [5.256, 5.836, 22.308], [2.591, 0.589, 21.201], [4.004, 2.345, 20.722], [9.983, 5.506, 18.509], [7.845, 7.587, 21.202], [1.631, 2.269, 18.606], [1.475, 5.837, 20.912], [10.455, 0.959, 18.582], [0.616, 7.385, 15.438], [8.427, 9.359, 17.062], [8.775, 2.459, 18.52], [9.211, 4.095, 22.678], [4.007, 9.335, 20.716], [1.474, 2.338, 20.911], [2.62, 0.556, 19.166], [3.396, 3.534, 14.298], [2.613, 3.994, 19.152], [7.009, 2.464, 17.43], [9.753, 0.498, 14.551], [7.933, 7.417, 19.058], [10.506, 9.337, 22.308], [3.515, 5.63, 18.348], [1.156, 7.585, 22.728], [1.15, 0.589, 22.73], [5.256, 2.338, 22.307], [2.122, 1.789, 16.811], [1.154, 4.085, 22.729], [8.267, 4.258, 19.107], [3.963, 7.588, 22.671], [4.03, 9.588, 18.655], [10.505, 2.338, 22.305], [9.165, 7.63, 16.016], [5.335, 0.417, 18.303], [6.91, 0.392, 17.102], [6.73, 9.336, 20.909], [9.253, 5.839, 20.72], [4.682, 7.414, 11.713], [5.787, 10.036, 15.703], [10.439, 7.911, 18.038], [7.336, 5.479, 14.316], [5.316, 7.965, 15.775], [3.407, 6.734, 16.354], [6.07, 4.054, 14.937], [4.345, 7.137, 13.394], [2.918, 6.154, 13.654], [5.637, 5.499, 18.155], [6.624, 6.956, 18.01], [5.357, 8.184, 17.902], [8.662, 3.89, 13.952], [2.708, 0.516, 14.722], [7.469, 2.396, 14.44], [5.706, 3.887, 16.933], [1.173, 6.275, 12.709], [1.853, 1.48, 13.191]]}, "run_times": ["melt and quench of 2 cells with the learned potential PET-MAD, 64 runs (162 atoms): 1,965 to 5,062 s each on 4 vCPUs (AMD EPYC, Intel Xeon).", "r²SCAN relaxation, 128 runs (162 atoms): 95 to 1,274 s each on 16 vCPUs (AMD EPYC, Intel Xeon).", "HSE06 single point, 3 runs (162 atoms): 422 to 584 s each on 16 vCPUs (AMD EPYC)."]}